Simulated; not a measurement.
{"series": "on hydroxylated rutile SnO₂(110), with 4.7 terminal OH and 4.7 bridging OH per nm²: first a precursor of In binds at O–H and loses Me as CH₄; and in this step H₂O replaces the grafted group's Me with OH, releasing CH₄", "what_changes": "the rest of the precursor", "about": "These values are gathered from the members' own records, and the series may have further members that aren't given here. A pair of members is compared in the methods that have both. The methods disagree on it if two put it in opposite orders, each by more than any stated margin, and it's otherwise too close to tell if one is within that margin. Signs are counted likewise. A percentage is null where the mean size is within the margin. Agreement between methods doesn't show that they're right.", "quantities": [{"quantity": "the adsorption energy, in eV", "methods_and_checks": ["Plane-wave PAW DFT on slabs in the DFT code, with no zero-point terms. A learned potential proposed the structures, r²SCAN+rVV10 converged them, and any other method is a single point on those. This sort of step missed our check against measurements. Against 4 measured apparent activation energies, of silanes with silica's OH and of water with Al–CH₃, with zero-point terms added, r²SCAN+rVV10 was off by 0.27 eV on average (31% of their mean size), and too low in 2. On the same structures the error was 0.26 eV (30%) in HSE06-D3(BJ), 0.28 eV (33%) in rev-vdW-DF2, 0.48 eV (56%) in RPBE. Of 5 differences over 0.3 eV between those cases, r²SCAN+rVV10 had the right sign in 3, and was off by 0.45 eV (55%) on average. One reference was measured in supercritical CO₂, and one is our slope through two measured rates. No barrier of a metal precursor, or on a nitride, was checked. As a rough test of energies, one molecule's ligand exchanges in r²SCAN+rVV10 released this share of a whole cycle's measured heat, which includes the film's condensation: 72% for Al₂O₃. RPBE has no dispersion term, so can put a state that dispersion binds, as it does a large adsorbed molecule, far too high. The methods' agreement is therefore also counted without it."], "members": [{"member": "InMe₂(dmp)", "note": "Its own record lists a doubt.", "r²SCAN+rVV10": -0.75, "HSE06-D3(BJ)": -0.71, "rev-vdW-DF2": -0.68, "RPBE": -0.29}, {"member": "InMe₃", "note": "Its own record lists a doubt.", "r²SCAN+rVV10": -0.77, "HSE06-D3(BJ)": -0.73, "rev-vdW-DF2": -0.71, "RPBE": -0.3, "ωB97M-V": -0.69}], "agreement": {"margin": 0.03, "all methods but RPBE": {"on_each_member's_sign": {"agree": 2, "disagree": 0}, "on_each_pair's_order": {"agree": 0, "disagree": 0, "too_close_to_tell": 1}}, "all methods": {"on_each_member's_sign": {"agree": 2, "disagree": 0}, "on_each_pair's_order": {"agree": 0, "disagree": 0, "too_close_to_tell": 1}}, "HSE06-D3(BJ) against r²SCAN+rVV10": {"on_each_member's_sign": {"agree": 2, "disagree": 0}, "on_each_pair's_order": {"agree": 0, "disagree": 0, "too_close_to_tell": 1}, "mean_difference": 0.04, "mean_absolute_difference_as_percent_of_the_mean_size": 5.3, "mean_absolute_difference_in_changes_between_members_as_percent_of_their_mean_size": null}, "rev-vdW-DF2 against r²SCAN+rVV10": {"on_each_member's_sign": {"agree": 2, "disagree": 0}, "on_each_pair's_order": {"agree": 0, "disagree": 0, "too_close_to_tell": 1}, "mean_difference": 0.065, "mean_absolute_difference_as_percent_of_the_mean_size": 8.6, "mean_absolute_difference_in_changes_between_members_as_percent_of_their_mean_size": null}, "RPBE against r²SCAN+rVV10": {"on_each_member's_sign": {"agree": 2, "disagree": 0}, "on_each_pair's_order": {"agree": 0, "disagree": 0, "too_close_to_tell": 1}, "mean_difference": 0.465, "mean_absolute_difference_as_percent_of_the_mean_size": 61.2, "mean_absolute_difference_in_changes_between_members_as_percent_of_their_mean_size": null}}}, {"quantity": "the reaction energy, in eV", "methods_and_checks": ["Plane-wave PAW DFT on slabs in the DFT code, with no zero-point terms. A learned potential proposed the structures, r²SCAN+rVV10 converged them, and any other method is a single point on those. This sort of step missed our check against measurements. Against 4 measured apparent activation energies, of silanes with silica's OH and of water with Al–CH₃, with zero-point terms added, r²SCAN+rVV10 was off by 0.27 eV on average (31% of their mean size), and too low in 2. On the same structures the error was 0.26 eV (30%) in HSE06-D3(BJ), 0.28 eV (33%) in rev-vdW-DF2, 0.48 eV (56%) in RPBE. Of 5 differences over 0.3 eV between those cases, r²SCAN+rVV10 had the right sign in 3, and was off by 0.45 eV (55%) on average. One reference was measured in supercritical CO₂, and one is our slope through two measured rates. No barrier of a metal precursor, or on a nitride, was checked. As a rough test of energies, one molecule's ligand exchanges in r²SCAN+rVV10 released this share of a whole cycle's measured heat, which includes the film's condensation: 72% for Al₂O₃. RPBE has no dispersion term, so can put a state that dispersion binds, as it does a large adsorbed molecule, far too high. The methods' agreement is therefore also counted without it."], "members": [{"member": "InMe₂(dmp)", "note": "Its own record lists a doubt.", "r²SCAN+rVV10": -1.01, "HSE06-D3(BJ)": -0.84, "rev-vdW-DF2": -0.85, "RPBE": -0.86}, {"member": "InMe₃", "note": "Its own record lists a doubt.", "r²SCAN+rVV10": -1.03, "HSE06-D3(BJ)": -0.91, "rev-vdW-DF2": -0.93, "RPBE": -0.9, "ωB97M-V": -0.92}], "agreement": {"margin": 0.03, "all methods but RPBE": {"on_each_member's_sign": {"agree": 2, "disagree": 0}, "on_each_pair's_order": {"agree": 0, "disagree": 0, "too_close_to_tell": 1}}, "all methods": {"on_each_member's_sign": {"agree": 2, "disagree": 0}, "on_each_pair's_order": {"agree": 0, "disagree": 0, "too_close_to_tell": 1}}, "HSE06-D3(BJ) against r²SCAN+rVV10": {"on_each_member's_sign": {"agree": 2, "disagree": 0}, "on_each_pair's_order": {"agree": 0, "disagree": 0, "too_close_to_tell": 1}, "mean_difference": 0.145, "mean_absolute_difference_as_percent_of_the_mean_size": 14.2, "mean_absolute_difference_in_changes_between_members_as_percent_of_their_mean_size": null}, "rev-vdW-DF2 against r²SCAN+rVV10": {"on_each_member's_sign": {"agree": 2, "disagree": 0}, "on_each_pair's_order": {"agree": 0, "disagree": 0, "too_close_to_tell": 1}, "mean_difference": 0.13, "mean_absolute_difference_as_percent_of_the_mean_size": 12.7, "mean_absolute_difference_in_changes_between_members_as_percent_of_their_mean_size": null}, "RPBE against r²SCAN+rVV10": {"on_each_member's_sign": {"agree": 2, "disagree": 0}, "on_each_pair's_order": {"agree": 0, "disagree": 0, "too_close_to_tell": 1}, "mean_difference": 0.14, "mean_absolute_difference_as_percent_of_the_mean_size": 13.7, "mean_absolute_difference_in_changes_between_members_as_percent_of_their_mean_size": null}}}]}